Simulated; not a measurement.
{"what": "Modifying a surface, as before an etch: added I, on bare Al(110)", "coverage": "2 I atoms in the cell, which is 2.2 per nm², or 1/4 for each (1×1) cell of the unreconstructed face", "series": "The coverage changes, through 1, 2, 4, 6, 8 and 12 in the cell.", "method": "Plane-wave PAW DFT in our DFT code, with a smooth cutoff centred on 570 eV, a shifted 3×4 mesh, a dipole correction, and Gaussian smearing of 0.2 eV, extrapolated to zero. Slabs and gases were relaxed in r²SCAN+rVV10. RPBE and rev-vdW-DF2 are single points on the r²SCAN+rVV10 structures and lattice, and of those only rev-vdW-DF2 has dispersion. The cell keeps the untreated lattice, so a modified layer can be strained. Energies have no zero-point, thermal or spin–orbit terms, and none is a barrier. Each slab's energy had a search for lower electronic states, spin-polarised ones included. Each gas is the lowest of a few shapes, in each functional's own lowest spin, which needn't be the measured ground state.", "starting_surface": "Al₆₄, over 90.0 Å². The slab was cut from the bulk crystal, with 8 atomic layers. The lowest 3 are held at the bulk's places.", "search": "Basin hopping with short anneals, on the learned potentials PET-MAD-XS and PET-MAD-S (1.6), which have no spin, tried 7,220 structures, with the added atoms on the surface, in its bonds and beneath it. The lowest structures with other added elements were also tried here, first on a learned potential. The surface's own atoms could move, but none was added or lost. A structure didn't count if a molecule had come off, if two like added atoms had bonded, if one lay among the held atoms, or if it stood over 6 Å above the starting top. DFT calculated 16 of them and relaxed 5, with PET-MAD-S choosing the optimiser's steps. DFT ranked them without spin, apart from the few that had a search for lower states. The lowest in this cell needn't be the real surface's form, nor one that it can reach.", "known_errors": "This kind's check against measurements passed for structures, and missed for energies and levels. In r²SCAN+rVV10, 25 bond lengths of adatoms on metals, Si and Ge were off by a mean 1.3% (0.03 Å), and the commonest site was right in all 30 layers, though for I on Ni(100) the lowest structure was a rebuilt one, and not the measured overlayer. It overbound H, O, Cl and I on metals by a mean 12% of the bond to the free atom (0.41 eV in 14 cases, against a mark of 8%), and by 28% in the four with a halogen. On those 14, rev-vdW-DF2 erred by 12% and RPBE by 5%. They take the lowest calculated coverage, which can be below the measured one. In r²SCAN+rVV10, eight changes of a work function, ionisation energy or electron affinity were off by a mean 38% (0.51 eV, against a mark of 25%), and 11 of 12 measured signs were right. The largest error was 87% (2.6 eV), for O on diamond, where the search found a rebuilt layer that the real surface needn't have. Against nine measured enthalpies of reactions among main-group gases, the bare electronic energies were off by a mean 2% (0.16 eV) in r²SCAN+rVV10, 8% in RPBE, 5% in rev-vdW-DF2 and 2% in HSE06. Against four of tungsten's fluorides, which also lack spin–orbit coupling, r²SCAN+rVV10 overbound by a mean 7% (0.9 eV). Removal energies haven't been checked against measurements, and aren't etch rates. They can jump by several eV between coverages, with how well the hole heals. Of about 1,600 whose remaining atoms another calculation also reached, a fifth were over 10% lower with the rest in its lowest known form. RPBE's removal energies can be far below the others'. In one test each on Si, TiN and HfO₂, relaxing the slabs in RPBE at its own volume raised them by 1, 5 and 19% (up to 0.65 eV), which closed under a fifth of that difference. A second search, twice as hard and from another seed, ended over 0.05 eV a cell above or below the first in 3 of 78 plain overlayers, and in 33 of 76 rebuilt layers. Those 33 differed by a median 3% of the mean reaction energy (0.04 eV), and four by over 10%. On the same structures and one k-point, VASP differed from our DFT code by a mean 0.7% in both 173 reaction energies (0.01 eV) and 100 removal energies (0.03 eV).", "lowest_structure_in_r²SCAN+rVV10": "The added atoms lie on the surface, and break none of its back bonds.", "reaction_energies_eV (negative is downhill)": [{"reaction": "1/2 I₂(g) → I(surface)", "mean_from_the_starting_surface": {"r²SCAN+rVV10": -1.77, "RPBE": -1.3, "rev-vdW-DF2": -1.61}, "methods_on_its_sign": "they agree", "mean_from_1_to_2_in_the_cell": {"r²SCAN+rVV10": -1.8, "RPBE": -1.31, "rev-vdW-DF2": -1.64}}, {"reaction": "I(g) → I(surface)", "mean_from_the_starting_surface": {"r²SCAN+rVV10": -2.81, "RPBE": -2.3, "rev-vdW-DF2": -2.73}, "methods_on_its_sign": "they agree"}, {"reaction": "HI(g) → I(surface) + 1/2 H₂(g)", "mean_from_the_starting_surface": {"r²SCAN+rVV10": -1.72, "RPBE": -1.26, "rev-vdW-DF2": -1.6}, "methods_on_its_sign": "they agree"}], "taking_off_an_atom": {"about": "The energy to take one atom of the surface into the gas, alone or with ligands from within 5 Å. PET-MAD-S ranked up to 12 unlike atoms that have enough within that reach, mostly with only their own and the nearest others, and DFT relaxed what the easiest of those left behind. That had no further search, so each value is an upper bound on its reaction's energy in this cell. A lone atom was taken from a modified site. Bonds and moves are net changes, since a like atom can drop into the hole. Only these products were tried.", "from_this_surface": [{"leaves_as": "Al(g)", "its_unpaired_electrons_in_r²SCAN+rVV10": 1, "energy_eV": {"r²SCAN+rVV10": 3.95, "RPBE": 3.31, "rev-vdW-DF2": 3.52}, "methods_on_the_sign": "they agree", "bonds_cut": {"Al–Al": 7, "Al–I": 1}, "atoms_tried": 1, "largest_move_of_the_rest_Å": 0.33}, {"leaves_as": "AlI(g)", "its_unpaired_electrons_in_r²SCAN+rVV10": 0, "energy_eV": {"r²SCAN+rVV10": 2.84, "RPBE": 1.81, "rev-vdW-DF2": 2.3}, "methods_on_the_sign": "they agree", "bonds_cut": {"Al–Al": 7, "Al–I": 1}, "its_ligands": "It had 1 of its 1 ligand already.", "atoms_tried": 3, "largest_move_of_the_rest_Å": 0.11, "with_the_rest_in_its_lowest_known_form": {"about": "Another calculation reached a lower structure of the remaining atoms, by taking Al off the surface with added I (1 in the cell). Getting there from this one may take several hops, which weren't calculated.", "energy_eV": {"r²SCAN+rVV10": 2.74, "RPBE": 1.74, "rev-vdW-DF2": 2.21}}}], "from_the_starting_surface": [{"leaves_as": "Al(g)", "its_unpaired_electrons_in_r²SCAN+rVV10": 1, "energy_eV": {"r²SCAN+rVV10": 3.92, "RPBE": 3.27, "rev-vdW-DF2": 3.48}, "methods_on_the_sign": "they agree", "bonds_cut": {"Al–Al": 7}, "atoms_tried": 3, "largest_move_of_the_rest_Å": 0.09}]}, "the_modified_layer": {"about": "All in r²SCAN+rVV10, as means over each group. For the surface's own atoms, two numbers are the values before and after the modification. Bonds are judged by distance. A back bond joins two of the starting surface's atoms, other than H and terminal groups, and counts as broken once it's 25% longer or another atom has gone into it. ICOHP (more negative for a stronger covalent bond, and not a bond energy) and the bond order ICOBI come from our DFT code's own, still provisional projection, and compare only between bonds of the same elements. Bader's charges are left out where their basins are in doubt. Löwdin's depend on the projection, and show only trends.", "added_atoms": [{"atoms": "2 I, bonded to 2 Al", "height_over_those_Å": 2.36, "Bader_charge_e": -0.75, "Löwdin_charge_e": -0.02, "I–Al": {"length_Å": 2.786, "ICOHP_eV": -3.1, "ICOBI": 0.53}}], "lowest_and_highest_added_atom_over_the_starting_top_Å": [2.35, 2.35], "mean_distance_to_the_nearest_like_added_atom_Å": {"I": 4.86}, "the_surface's_atoms": [{"atoms": "4 Al, bonded to 1 I of the added atoms", "rise_Å": 0.0, "Bader_charge_e": [-0.07, 0.26], "change_of_Löwdin_charge_e": 0.06, "back_bonds_an_atom": {"before": 7.0, "kept": 7.0}, "kept_back_bonds": {"to": "Al", "length_Å": [2.789, 2.804], "ICOHP_eV": [-2.21, -2.07], "ICOBI": [0.37, 0.324]}}], "broken_back_bonds_in_the_cell": 0}, "levels_eV": {"work_function_before_and_after": {"r²SCAN+rVV10": [4.18, 4.34], "RPBE": [4.03, 4.21], "rev-vdW-DF2": [4.26, 4.46]}, "its_change": {"r²SCAN+rVV10": 0.16, "RPBE": 0.18, "rev-vdW-DF2": 0.2}}, "other_structures": {"others_that_r²SCAN+rVV10_relaxed_to_within_0.01_to_0.2_eV_a_cell": 3, "some_with_other_sites_or_bonds (which needn't be the next lowest)": [{"r²SCAN+rVV10_energy_above_this_one_eV_a_cell": 0.04, "added_atoms": "1 I bonded to 1 Al; 1 I bonded to 2 Al. Broken bonds of the surface's own: 0."}, {"r²SCAN+rVV10_energy_above_this_one_eV_a_cell": 0.59, "added_atoms": "1 I bonded to 1 Al; 1 I bonded to 2 Al. Broken bonds of the surface's own: 6. New ones: 4."}]}, "structure": {"about": "Relaxed in r²SCAN+rVV10, in Cartesian Å, and without its 40 deepest atoms.", "cell": [[11.281, 0.0, 0.0], [0.0, 7.977, 0.0], [0.0, 0.0, 29.0]], "added": ["I 9.89 4.03 14.17", "I 1.39 0.03 14.17"], "others": ["Al 5.65 0.00 11.82", "Al 5.63 3.99 11.82", "Al 2.89 0.00 11.82", "Al 8.39 3.99 11.82", "Al 11.20 0.00 11.80", "Al 0.08 3.99 11.80", "Al 2.82 3.99 11.80", "Al 8.46 7.98 11.80", "Al 7.05 1.99 10.50", "Al 4.23 5.98 10.50", "Al 4.23 2.00 10.49", "Al 7.05 5.99 10.49", "Al 9.87 2.03 10.49", "Al 1.41 6.02 10.49", "Al 1.41 1.96 10.49", "Al 9.87 5.95 10.49", "Al 8.47 0.00 9.04", "Al 2.81 3.99 9.04", "Al 5.65 3.99 9.04", "Al 5.63 0.00 9.04", "Al 11.26 0.00 9.00", "Al 0.02 3.99 9.00", "Al 8.43 3.99 8.99", "Al 2.85 0.00 8.99"]}, "run_times": ["r²SCAN+rVV10 relaxation of the starting surface in our DFT code, with other functionals' single points (64 atoms): 290 s on 16 vCPUs (AMD EPYC).", "r²SCAN+rVV10 relaxations of a gas in our DFT code, with other functionals' single points, 6 runs (1 to 2 atoms): 29 to 1,029 s each on 8 vCPUs (AMD EPYC, Intel Xeon).", "relaxations with the treatment undone, on the learned potential PET-MAD-S (1.6): 26 s on 32 vCPUs (AMD EPYC 9755).", "r²SCAN+rVV10 relaxations of the surfaces that products leave behind, in our DFT code, with other functionals' single points, 2 runs (63 to 65 atoms): 449 to 539 s each on 32 vCPUs (AMD EPYC).", "basin hopping on the learned potentials PET-MAD-XS and PET-MAD-S (1.6), 2 runs (66 atoms): 593 to 796 s each on 16 vCPUs (AMD EPYC).", "r²SCAN+rVV10 relaxations of a coverage's candidates in our DFT code, with other functionals' single points (66 atoms): 1,301 s on 32 vCPUs (AMD EPYC).", "relaxations with a learned potential, and not DFT (66 atoms): 1 s on one shared H100."]}